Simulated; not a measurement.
{"formula": "Ni7IrPt4", "space_group": "P-3m1", "property": "electric field gradients and quadrupole couplings", "method": {"name": "r²SCAN", "program": "our DFT code", "known_error": "These runs use our DFT code's usual PAW data, as the ground state did."}, "notes": ["The gradients are for atoms at rest. Vzz is the tensor's principal value of largest size. A coupling is the size of eQVzz/h, for the isotope's tabulated quadrupole moment Q (Stone, IAEA, INDC(NDS)-0833, 2021). A site's number counts its element's sites in the structure's order.", "Spin–orbit coupling is left out, which can move the gradients at and beside Ir and Pt. In our tests it moved some heavy elements' by next to nothing, and Bi's in Bi₂Se₃ by over half.", "The gradients are those of the magnetic state, whose order, uneven filling of the orbitals or slight distortion can give a site a gradient or an asymmetry that the structure's symmetry forbids. Where it makes a site's atoms differ, the largest is given. An NQR line leaves out the hyperfine field of that order, which would split it.", "The remaining notes are on the crystal's structure and ground state.", "r²SCAN can give a metal moments that are too large, or that the real one lacks, and can choose the wrong order."], "caution": "Some of these results are doubtful; see the notes after them.", "structure": {"cell": {"a": 2.668, "c": 25.023}, "sites": [["Ni", "1a", 0, 0, 0], ["Ni", "2c", 0, 0, 0.2467], ["Ni", "2d", "1/3", "2/3", 0.1713], ["Ni", "2d", "1/3", "2/3", 0.418], ["Ir", "1b", 0, 0, 0.5], ["Pt", "2d", "1/3", "2/3", 0.6674], ["Pt", "2d", "1/3", "2/3", 0.9148]], "relaxed_in": "r²SCAN", "starting_structure": "a calculated one from the Alexandria database"}, "values": {"sites": {"Ni1": {"Vzz_1e21_V_per_m2": -2.1, "asymmetry": 0.0, "isotope": "61Ni", "quadrupole_coupling_size_MHz": 8.21, "highest_NQR_line_MHz": 4.11}, "Ni2": {"Vzz_1e21_V_per_m2": 1.37, "asymmetry": 0.0, "isotope": "61Ni", "quadrupole_coupling_size_MHz": 5.37, "highest_NQR_line_MHz": 2.68}, "Ni3": {"Vzz_1e21_V_per_m2": -2.22, "asymmetry": 0.0, "isotope": "61Ni", "quadrupole_coupling_size_MHz": 8.71, "highest_NQR_line_MHz": 4.36}, "Ni4": {"Vzz_1e21_V_per_m2": -1.51, "asymmetry": 0.0, "isotope": "61Ni", "quadrupole_coupling_size_MHz": 5.92, "highest_NQR_line_MHz": 2.96}, "Ir": {"Vzz_1e21_V_per_m2": 9.03, "asymmetry": 0.0, "Vzz_axis": "along c", "isotope": "191Ir", "quadrupole_coupling_size_MHz": 178, "highest_NQR_line_MHz": 89.1}, "Pt1": {"Vzz_1e21_V_per_m2": 6.81, "asymmetry": 0.0}, "Pt2": {"Vzz_1e21_V_per_m2": 3.93, "asymmetry": 0.0}}}, "ground_state": {"method": "r²SCAN", "program": "our DFT code", "energy_above_hull_meV_per_atom": 62, "magnetic_order": "antiferromagnetic", "kind_of_order_is_decided_in_this_method": false}, "notes_on_the_results": {"notes": ["At Ir, a coarser mesh of k-points changes the gradient by 7%.", "The gradient at Pt1 and Pt2 is what is left of large parts that cancel.", "The gradient at Ir is less sure than the known error says.", "The gradient at Ni1, Ni2, Ni3 and Ni4 is less sure than the known error says. In our repeats of gradients over 0.3 × 10²¹ V/m² that passed our other checks, our DFT code's and VASP's sizes differed by over a quarter at 17 of 48 sites of Ni, against 4% of the sites of most other elements.", "At Ni1, Ni2, Ni3, Ni4, Pt1 and Pt2, a coarser mesh of k-points may change the gradient by up to a quarter, or by 0.04 × 10²¹ V/m² where it is small.", "We haven't compared a gradient at Pt1 and Pt2 with measurement, so the known error doesn't cover it.", "The remaining notes are on the crystal's structure and ground state.", "The magnetic order is undecided, since the lowest states are too close to rank with confidence."]}, "run_times": {"this_property": ["Our DFT code, r²SCAN single point with electric field gradients, 3 runs (24 atoms, 576 k-points, spin-polarised): 2.9 to 22 min each on 16 vCPUs (Intel Xeon), summing to 31 min.", "Our DFT code, r²SCAN search for the lowest filling of the orbitals with electric field gradients (24 atoms, 576 k-points, spin-polarised): 26 min on 16 vCPUs (Intel Xeon).", "Our DFT code, r²SCAN single point with electric field gradients on a coarser k-mesh as a check, 3 runs (24 atoms, 324 k-points, spin-polarised): 1.8 to 3.1 min each on 16 vCPUs (Intel Xeon), summing to 8.0 min.", "Our DFT code, r²SCAN search for the lowest filling of the orbitals with electric field gradients on a coarser k-mesh as a check (24 atoms, 324 k-points, spin-polarised): 10 min on 16 vCPUs (Intel Xeon).", "Together these used 20 vCPU-hours."]}}